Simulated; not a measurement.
{"formula": "Li3MnSb4O12", "space_group": "P1", "property": "orbital make-up of the electronic states", "method": {"name": "r²SCAN+U (U = 1.7 eV on Mn), with Löwdin's projections of the states", "program": "our DFT code", "known_error": "In our tests on eleven compounds of Cr to Ni, VASP's U, which acts on other orbitals than our DFT code's, gave the d states 1 to 9 points more of the valence edge, in one made the lowest empty state another band's, and moved the d states' centre up by up to 0.4 eV and the anion's p down by up to 0.6 in the five where those were compared, while another choice of orbitals often changes a share by 10 to 60% of itself."}, "notes": ["Our DFT code projects the states on free atoms' orbitals, made orthogonal by Löwdin's method, and our own script averages over energy, so counts and shares are approximate.", "A shell's centre is the mean energy of the middle 80% of its filled states, over all its element's atoms, and its marks are the means around their 10% and 90% points. Its count includes its share of the bonds, so a formally empty shell has one too.", "What a shell has below the lowest energy that is counted, as in the 2s bands of N, O and F, is left out, so its count can be short.", "Energies are from the Fermi level, and states are counted down to −12 eV, or −17 for Sb 5s. A shell may have gaps between its marks, so its centre is a mean and needn't be a level. Weight in a distant band can pull a mark far out, and the centre too.", "The U lowers the filled states of the shell that it acts on and raises the empty ones, so these figures depend on its size.", "Densities of states are of both spins, and are converged to about 5%, except beside narrow peaks and in dips. Those at the Fermi level are averaged over about 0.1 eV, so beside a steep edge they take in its tail.", "The rest of the states lies in shells that aren't named, such as most elements' outer s, or in no orbital, as between the atoms. Most metals' empty p shells aren't projected on, so their neighbours' counts and shares take in part of that weight.", "These states are calculated without spin–orbit coupling, which would split Sb 5p.", "The remaining notes are on the crystal's structure and ground state.", "r²SCAN+U can choose the wrong magnetic order, or give one to a crystal that really has none."], "caution": "The crystal's structure or ground state is in some doubt; see the notes after the results.", "values": {"filled_shells": {"Mn 3d": {"electrons_per_atom": 5.2, "centre_eV": -4.37, "lower_mark_eV": -6.9, "upper_mark_eV": -2.4}, "Sb 5s": {"electrons_per_atom": 0.8, "centre_eV": -10.64, "lower_mark_eV": -12.9, "upper_mark_eV": -2.8}, "Sb 5p": {"electrons_per_atom": 1.1, "centre_eV": -7.92, "lower_mark_eV": -9.9, "upper_mark_eV": -5.7}, "O 2p": {"electrons_per_atom": 5.0, "centre_eV": -5.57, "lower_mark_eV": -8.7, "upper_mark_eV": -3.9}}, "states_at_the_fermi_level_per_eV_per_atom": 0.068, "mean_states_per_eV_per_atom_in_ranges_from_the_fermi_level": {"−1.5 to 0 eV": 0.033, "−0.3 to 0 eV": 0.056, "0 to 0.3 eV": 0.079, "0 to 1.5 eV": 0.13}, "shares_at_the_fermi_level_percent": {"O 2p": 40, "Sb 5s": 39, "Sb 5p": 6, "Mn 3d": 1, "the rest": 14}, "states_at_the_fermi_level_per_eV_per_atom_of_its_element": {"Mn 3d": 0.012, "Sb 5s": 0.13, "Sb 5p": 0.021, "O 2p": 0.046}}, "structure": {"cell": {"a": 5.237, "b": 5.516, "c": 7.617, "alpha": 85.92, "beta": 89.97, "gamma": 89.97}, "sites": [["Li", "1a", 0, 0, 0], ["Li", "1a", 0.0006, 0.0048, 0.4985], ["Li", "1a", 0.4971, 0.5169, 0.0035], ["Mn", "1a", 0.498, 0.506, 0.495], ["Sb", "1a", 0.4991, 0.9506, 0.2115], ["Sb", "1a", 0.5011, 0.9396, 0.7221], ["Sb", "1a", 0.9965, 0.4414, 0.2109], ["Sb", "1a", 0.9986, 0.4364, 0.7245], ["O", "1a", 0.1331, 0.4185, 0.9666], ["O", "1a", 0.1776, 0.1203, 0.2712], ["O", "1a", 0.1991, 0.7335, 0.6407], ["O", "1a", 0.3014, 0.2365, 0.6439], ["O", "1a", 0.3174, 0.6213, 0.2635], ["O", "1a", 0.3663, 0.9184, 0.9657], ["O", "1a", 0.6233, 0.9138, 0.4632], ["O", "1a", 0.6704, 0.6062, 0.7673], ["O", "1a", 0.6902, 0.2506, 0.1392], ["O", "1a", 0.8006, 0.7439, 0.1388], ["O", "1a", 0.8263, 0.1083, 0.7711], ["O", "1a", 0.8788, 0.4152, 0.4641]], "relaxed_in": "r²SCAN+U (U = 1.7 eV on Mn)", "starting_structure": "a calculated one from the Alexandria database"}, "ground_state": {"method": "r²SCAN+U", "program": "our DFT code", "energy_above_hull_meV_per_atom": 74, "magnetic_order": "antiferromagnetic", "kind_of_order_is_decided_in_this_method": false}, "notes_on_the_results": {"notes": ["Within 1.5 eV of the Fermi level the density of states, per eV and atom and averaged over about 0.1 eV, is highest (0.18) at +1.05 eV. Unaveraged, it is under 0.002, as in a gap or a very light band, from about −2.34 to −1.44 eV.", "The remaining notes are on the crystal's structure and ground state.", "The magnetic order is undecided, since the lowest states are too close to rank with confidence.", "The electrons with a U may settle in several states, and this is the lowest that a search found in this cell.", "The ground state's Fermi level lies about 1.5 eV above a gap of about 0.8 eV, with 2 electrons between them for every 40 atoms.", "The crystal comes out as a metal with its U, which suits insulators: a U favours moments, and an order of charges or orbitals that would open a gap can be missed."]}, "run_times": {"this_property": ["Our DFT code, r²SCAN+U single point with density of states (40 atoms, 5×5×5 k-mesh, 900-point k-mesh for the density of states, spin-polarised): 15 min on 16 vCPUs (Intel Xeon)."]}}